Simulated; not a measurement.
{"formula": "Ta", "space_group": "P-42_1m", "property": "phonon-limited electrical resistivity", "method": {"name": "Harmonic phonons and their coupling to the electrons by linear response in r²SCAN, without spin–orbit coupling, and then the Boltzmann equation, whose result our own script scales to the converged plasma energy", "program": "dft", "known_error": "In our tests it gave 0.8 to 1.4 times the measured resistivities of 15 elements, and over twice that of Cd."}, "notes": ["The mesh of phonons stands for a supercell 14 Å wide. The electrons' smearing of 0.4 eV, with which the phonons were calculated, can hide a weak charge-density wave. For the sums over the Fermi surface, the phonons and their coupling were interpolated onto a much denser mesh.", "The resistivity that is given without an axis is the inverse of the conductivity's mean over directions, the mean free path is a mean too, and the plasma energy a root mean square.", "Spin–orbit coupling is left out, which may matter with Ta.", "In our tests on 20 superconductors, λ in r²SCAN was typically 1.5 times the value inferred from experiment."], "caution": "Some of these results are doubtful; see the notes after them.", "structure": {"cell": {"a": 10.212, "c": 5.303}, "sites": [["Ta", "2c", 0, 0.5, 0.2526], ["Ta", "4e", 0.1051, 0.6051, 0.7532], ["Ta", "4e", 0.3187, 0.8187, 0.0003], ["Ta", "4e", 0.3188, 0.8188, 0.4987], ["Ta", "8f", 0.0345, 0.8717, 0.7524], ["Ta", "8f", 0.0674, 0.7607, 0.2523]], "relaxed_in": "r²SCAN", "starting_structure": "a measured one from the Crystallography Open Database"}, "values": {"resistivity_300K_microohm_cm": 200, "resistivity_by_axis_300K_microohm_cm": {"a": 220, "c": 170}, "resistivity_rise_300K_percent_per_K": 0.35, "resistivity_77K_microohm_cm": 38, "resistivity_of_8nm_wire_along_best_of_three_axes_300K_microohm_cm": 190, "current_weighted_mean_free_path_300K_nm": 1.9, "drude_lifetime_300K_fs": 7.1, "electronic_thermal_conductivity_by_wiedemann_franz_300K_W_per_m_K": 3.7, "plasma_energy_eV": 1.9, "plasma_energy_by_axis_eV": {"a": 1.8, "c": 2.0}, "root_mean_square_fermi_speed_1e6_m_per_s": 0.16, "states_of_both_spins_at_fermi_level_per_eV_per_atom": 0.91, "electron_phonon_coupling_lambda": 0.65, "transport_electron_phonon_coupling": 0.67, "phonon_energy_below_which_half_of_the_transport_coupling_lies_meV": 13, "phonon_energy_below_which_half_of_the_resistivity_at_77K_lies_meV": 12}, "measured": ["Measured on Ta (Im-3m): electron–phonon coupling constant 0.7 (tunnelling).", "Measured on Ta (Im-3m): electron–phonon coupling constant 0.69 (empirical, from tunnelling or Tc measurements).", "Measured on Ta (Im-3m): plasma energy 6.2 eV.", "Measured on Ta (Im-3m): plasma energy 7.2 eV (295 K, Drude fit).", "Measured on Ta (Im-3m): resistivity 13.5 μΩ cm (298 K).", "Measured on Ta (bcc, Im-3m): resistivity 12.4 μΩ cm (291 K).", "Measured on Ta (Im-3m): resistivity 12.45 μΩ cm (293 K).", "Measured on Ta (bcc, Im-3m): resistivity 13 μΩ cm (298 K).", "Measured on Ta (Im-3m): resistivity 13.5 μΩ cm (bulk).", "Measured on Ta (bcc, Im-3m): resistivity 13.1 μΩ cm.", "Measured on Ta (bcc, Im-3m): resistivity 12.45 μΩ cm (298 K)."], "ground_state": {"method": "r²SCAN", "program": "dft", "energy_above_hull_meV_per_atom": 0, "magnetic_order": "none"}, "notes_on_the_results": {"notes": ["The density of states is averaged over much less than 0.1 eV, and a mean over that range differs from it.", "In μΩ cm, the resistivity is 1207 times the transport coupling, λ_tr, over the square of the plasma energy in eV, times 0.98 for how fully 300 K excites the phonons, and times 0.87 for the rest: the current favours the states that scatter least, and the bands change within kT of the Fermi level. The rise with temperature and the value at 77 K are by Ziman's formula, which at 77 K lay 10 to 80% above the full Boltzmann equation in our tests.", "The mean free path is so short that a real crystal's resistivity would begin to saturate, below the value given. The wire is a square one along c, the best of three directions at right angles, whose walls scatter every electron diffusely. Wires in other directions may differ: in our two tests on cubic metals, they gave up to 7% more in NiAl, and about twice as much in ReO₃.", "The mean free path isn't scaled to the converged plasma energy, and its convergence with the mesh for the Fermi surface wasn't checked. With an eighth of the points on the mesh for the Fermi surface, the resistivity comes out 2% lower, and changes by up to 3% along single directions, and the wire's differs by 2%. The full mesh's density of states is within 3% of the converged one. The phonons' own mesh wasn't refined. At q = (0.5, 0, 0), q = (0.5, 0, 0.5), q = (0.5, 0.5, 0) and q = (0.5, 0.5, 0.5) in the reciprocal axes of the cell that is given, where a distortion would double the primitive cell, the phonons are merely interpolated, so an instability there could be missed.", "The remaining notes are on the crystal's structure and ground state.", "The crystal's structure is within 0.1 Å of space group P4_2/mnm."]}, "run_times": {"this_property": ["r²SCAN single point (30 atoms, 24 k-points): 24 s on 4 vCPUs (Intel Xeon 6975P-C).", "r²SCAN relaxation (30 atoms, 72 k-points, 4 steps): 26 s on 16 vCPUs (AMD EPYC).", "r²SCAN relaxation (30 atoms, 160 k-points, 3 steps): 1.7 min on 4 vCPUs (Intel Xeon 6975P-C).", "r²SCAN DFPT electron–phonon coupling with its ground state, Boltzmann resistivity and Eliashberg equations (30 atoms, 32 k-points, 4-point q-mesh, 864-point fine k- and q-mesh): 3.8 h on 60 vCPUs (Intel Xeon).", "Together these used 230 vCPU-hours."]}}